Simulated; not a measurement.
{"formula": "Sr2Cu4Al5", "space_group": "Fmmm", "property": "plasma frequency and Fermi velocity", "method": {"name": "r²SCAN", "program": "The DFT code and BoltzTraP2 26.3.1", "known_error": "In our tests on 28 metals, its plasma frequencies missed the measured ones by 13% in the median and were mostly too high, most of all in the magnets Fe and FeSn, at 1.7 and 2.6 times the measured."}, "notes": ["BoltzTraP2 interpolated the bands from 485 irreducible k-points. The sums over the Fermi surface are at 300 K, without spin–orbit coupling. The plasma frequency is Drude's, unscreened. All electrons are taken to have one mean free path λ, which isn't calculated. Correlations that make electrons heavier are left out."], "structure": {"cell": {"a": 5.419, "b": 9.903, "c": 15.587}, "sites": [["Sr", "8i", 0, 0, 0.3632], ["Cu", "16m", 0, 0.1636, 0.128], ["Al", "4a", 0, 0, 0], ["Al", "8e", 0.25, 0.25, 0], ["Al", "8f", 0.25, 0.25, 0.25]], "relaxed_in": "r²SCAN", "starting_structure": "a calculated one from the Alexandria database"}, "values": {"plasma_frequency_eV": 4.44, "rms_fermi_velocity_1e5_m_per_s": 6.33, "resistivity_times_mean_free_path_1e-16_ohm_m2": 17.0, "lowest_plasma_frequency_eV": 4.33, "highest_plasma_frequency_eV": 4.53, "resistivity_times_mean_free_path_along_best_axis_1e-16_ohm_m2": 16.3, "resistivity_times_mean_free_path_along_worst_axis_1e-16_ohm_m2": 17.4}, "ground_state": {"method": "r²SCAN", "program": "dft", "energy_above_hull_meV_per_atom": 91, "magnetic_order": "none"}, "notes_on_the_results": {"notes": ["The plasma frequency is 4.53 eV along b, 4.45 along a and 4.33 along c, with a root mean square of 4.44. On their own k-mesh, these sums have 0.36 states per eV and atom at the Fermi level.", "The resistivity times λ is 16.3 × 10⁻¹⁶ Ω m² along b, 17.4 along a and 17.4 along c, with a harmonic mean of 17.0."]}, "run_times": {"this_property": ["r²SCAN single point with band energies, 5 runs (11 atoms, 240 k-points): from 11 s (bands at 320 k-points) to 35 s (bands at 485 k-points) on 16 vCPUs, summing to 1.7 min.", "BoltzTraP2, band interpolation and Boltzmann transport, 3 runs (11 atoms, 4 bands): from 7 s (72 irreducible k-points) to 10 s (485 irreducible k-points) on 4 vCPUs (Intel Xeon), summing to 25 s.", "Together these used 29 vCPU-minutes."]}}